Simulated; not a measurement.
{"formula": "VW3Mo6", "space_group": "P2_1/m", "property": "orbital make-up of the electronic states", "method": {"name": "r²SCAN, with Löwdin's projections of the states", "program": "our DFT code", "known_error": "In our tests on 61 crystals, our DFT code and VASP agreed within 0.05 eV on a centre and 1 point on a share nine times in ten, but another choice of orbitals often changes a share by 10 to 60% of itself, and typically moves a centre by 0.1 eV, or by 0.3 for an early metal's d and 0.7 for a metal's p."}, "notes": ["Our DFT code projects the states on free atoms' orbitals, made orthogonal by Löwdin's method, and our own script averages over energy, so counts and shares are approximate.", "A shell's centre is the mean energy of the middle 80% of its filled states, over all its element's atoms, and its marks are the means around their 10% and 90% points. Its count includes its share of the bonds, so a formally empty shell has one too.", "Energies are from the Fermi level, and states are counted down to −17 eV. A shell may have gaps between its marks, so its centre is a mean and needn't be a level. Weight in a distant band can pull a mark far out, and the centre too.", "Densities of states are of both spins, and are converged to about 5%, except beside narrow peaks and in dips. Those at the Fermi level are averaged over about 0.1 eV, so beside a steep edge they take in its tail.", "The rest of the states lies in shells that aren't named, such as most elements' outer s, or in no orbital, as between the atoms. Most metals' empty p shells aren't projected on, so their neighbours' counts and shares take in part of that weight.", "These states are calculated without spin–orbit coupling, which would split W 5d."], "values": {"filled_shells": {"V 3d": {"electrons_per_atom": 3.8, "centre_eV": -1.91, "lower_mark_eV": -3.8, "upper_mark_eV": -0.7}, "W 5d": {"electrons_per_atom": 4.8, "centre_eV": -3.03, "lower_mark_eV": -4.9, "upper_mark_eV": -1.2}, "Mo 4d": {"electrons_per_atom": 5.2, "centre_eV": -2.87, "lower_mark_eV": -4.9, "upper_mark_eV": -1.1}}, "states_at_the_fermi_level_per_eV_per_atom": 0.49, "mean_states_per_eV_per_atom_in_ranges_from_the_fermi_level": {"−1.5 to 0 eV": 0.72, "−0.3 to 0 eV": 0.48, "0 to 0.3 eV": 0.51, "0 to 1.5 eV": 0.78}, "shares_at_the_fermi_level_percent": {"Mo 4d": 55, "W 5d": 19, "V 3d": 11, "the rest": 15}, "states_at_the_fermi_level_per_eV_per_atom_of_its_element": {"V 3d": 0.54, "W 5d": 0.32, "Mo 4d": 0.45}}, "structure": {"cell": {"a": 7.687, "b": 4.444, "c": 9.418, "beta": 105.83}, "sites": [["V", "2e", 0.0491, 0.25, 0.4017], ["W", "2e", 0.25, 0.25, 0.9988], ["W", "2e", 0.4478, 0.25, 0.5983], ["W", "2e", 0.6523, 0.25, 0.2025], ["Mo", "2e", 0.1468, 0.25, 0.697], ["Mo", "2e", 0.3483, 0.25, 0.3003], ["Mo", "2e", 0.5503, 0.25, 0.8997], ["Mo", "2e", 0.7535, 0.25, 0.501], ["Mo", "2e", 0.8507, 0.25, 0.7986], ["Mo", "2e", 0.9511, 0.25, 0.1018]], "relaxed_in": "r²SCAN", "starting_structure": "a calculated one from the Alexandria database"}, "ground_state": {"method": "r²SCAN", "program": "our DFT code", "energy_above_hull_meV_per_atom": 5, "magnetic_order": "none"}, "notes_on_the_results": {"notes": ["Within 1.5 eV of the Fermi level the density of states, per eV and atom and averaged over about 0.1 eV, is highest (1.40) at the lower end of that range. Within 1.5 eV of the Fermi level it is lowest (0.41) at −0.40 eV."]}, "run_times": {"this_property": ["Our DFT code, r²SCAN single point with density of states (20 atoms, 160 k-points, 1,080-point k-mesh for the density of states): 4.3 min on 16 vCPUs (Intel Xeon)."]}}